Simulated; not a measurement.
{"formula": "LiNbO3", "space_group": "R3c", "property": "band gap under pressure", "method": {"name": "r²SCAN, from cells of slightly less and more volume with the shape and atoms relaxed, at 0 K", "program": "dft", "known_error": "In our tests of r²SCAN on nine mostly stiff crystals without moments, the gap's dE/d ln V was on average 1.0 eV from the measured one and its dE/dP 7 meV per GPa, though a soft crystal's error per GPa can be many times that."}, "notes": ["The remaining notes are on the crystal's structure and ground state.", "In a wide-gap oxide of Ti, V, Nb, Ta, Mo or W, the gap in r²SCAN is typically 0 to 15% below the measured edge of absorption, by our tests."], "caution": "Some of these results are doubtful; see the notes after them.", "structure": {"cell": {"a": 5.138, "c": 13.885}, "sites": [["Li", "6a", 0, 0, 0], ["Nb", "6a", 0, 0, 0.218], ["O", "18b", 0.0448, 0.3436, 0.281]], "relaxed_in": "r²SCAN", "starting_structure": "a measured one from the Crystallography Open Database"}, "values": {"gap_slope_with_pressure_meV_per_GPa": 7.0, "gap_slope_with_log_volume_eV": -0.81, "least_direct_gap_slope_with_log_volume_eV": null, "hydrostatic_bulk_modulus_GPa": 116}, "measured": ["Measured: bulk modulus 114.9 GPa (trigonal, single crystal, 293 K, Hill average of single-crystal constants, adiabatic, resonance).", "Measured: bulk modulus 112 GPa."], "ground_state": {"method": "r²SCAN", "program": "dft", "energy_above_hull_meV_per_atom": 0, "band_gap_eV": 4.0, "magnetic_order": "none"}, "notes_on_the_results": {"notes": ["With 2% less and more volume (steps of 0.02 in ln V), and the shape and atoms relaxed, the pressure changes by +2.46 and −2.19 GPa, which is a bulk modulus of 116 GPa. Each 1% of volume changes a by 0.36% and c by 0.27%.", "The r²SCAN gap changes by +19 meV when squeezed and by −14 meV when stretched, so dE/d ln V is −0.81 eV and dE/dP is 7.0 meV per GPa.", "The least direct gap changes by +41 meV when squeezed and by −32 meV when stretched. Those make no single slope. The squeezed side alone gives a dE/d ln V of −2.03 eV and the stretched side −1.58, and neither counts as a result.", "A slope of under 1 eV in the volume is within the method's error, so even its sign is unsure."]}, "run_times": {"this_property": ["r²SCAN relaxation in a fixed cell, 5 runs (10 atoms, 432 k-points): from 6 s (1 step) to 21 s (4 steps) on 16 vCPUs (AMD EPYC), summing to 82 s.", "r²SCAN single point with band energies, 3 runs (10 atoms, 108 k-points, bands at 35 k-points): 4 s each on 4 vCPUs (AMD EPYC), summing to 12 s.", "Together these used 23 vCPU-minutes."]}}